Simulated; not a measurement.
{"subject": "3C-SiC with Mg on 3.12% of the Si sites (1.5×10²¹ cm⁻³)", "series": ["Dopants on 3.12% of the Si sites of 3C-SiC (1.5×10²¹ cm⁻³)", "Mg on Si in 3C-SiC"], "host": {"name": "3C-SiC", "space_group": "F-43m", "conventional_vectors_ang": {"a": [4.357, 0.0, 0.0], "b": [0.0, 0.0, 4.357], "c": [0.0, -4.357, 0.0]}, "about": "Its lattice was relaxed beforehand in our DFT code, with r²SCAN.", "conduction_edge_at": "X", "valence_edge_at": "Γ"}, "cell": {"about": "One neutral dopant in a periodic cell with the undoped lattice, so the dopants form an ordered array, all of them substitutional, with no pairs, clusters or compensating defects. It doesn't show whether so much can be dissolved, or how much of it would be active in a real sample. In particular, one neutral dopant can't form a negative DX centre by taking another's electron.", "formula": "Si31C32Mg", "nearest_dopants_apart_ang": 8.7, "vectors_ang": [[8.713, 0.0, 0.0], [0.0, 8.713, 0.0], [0.0, 0.0, 8.713]]}, "structure": {"method": "r²SCAN in VASP 6.6.1 (our patched build), on a k-mesh of 3×3×3, through Γ, with our own optimiser. PBEsol first relaxed 6 starts with no symmetry in a cell of 64 atoms: the dopant on its site, with its neighbours moved out or in, with a bond broken in either of two ways, and shaken. r²SCAN then relaxed the lowest few there, each with the symmetry that it nearly had, and the best once more with no symmetry and a bond stretched. A form with less symmetry is taken only if it's lower by about 0.03 eV. In r²SCAN, a dopant whose valence differs from the replaced atom's began with a moment, and unless one is given lost it, or was lower without it. A hybrid's own relaxation, which wasn't run, might trap a carrier that this leaves free.", "site": "Si site, beside 4 C", "point_group": "-43m", "keeps_the_site's_symmetry": true, "dopant's_move_ang": 0.0, "bonds_ang": ["C 2.097", "C 2.097", "C 2.097", "C 2.097"], "moment_bohr_magnetons": 2.0, "the_replaced_atom's_bonds_ang": ["C 1.887", "C 1.887", "C 1.887", "C 1.887"], "atoms_near_the_dopant_ang": ["Mg 0.000 0.000 0.000", "C 1.210 -1.210 -1.210", "C 1.210 1.210 1.210", "C -1.210 -1.210 1.210", "C -1.210 1.210 -1.210", "Si 0.002 2.190 2.190", "Si -0.002 2.190 -2.190", "Si -0.002 -2.190 2.190", "Si 0.002 -2.190 -2.190", "Si 2.190 0.002 2.190", "Si 2.190 -0.002 -2.190", "Si 2.190 2.190 0.002", "Si 2.190 -2.190 -0.002", "Si -2.190 -0.002 2.190", "Si -2.190 0.002 -2.190", "Si -2.190 2.190 -0.002", "Si -2.190 -2.190 0.002", "C 1.090 -1.090 3.270", "C 1.090 1.090 -3.270", "C 1.090 3.270 -1.090", "C 1.090 -3.270 1.090", "C 3.270 -1.090 1.090", "C 3.270 1.090 -1.090", "C -3.270 -1.090 -1.090", "C -3.270 1.090 1.090", "C -1.090 -1.090 -3.270", "C -1.090 1.090 3.270", "C -1.090 3.270 1.090", "C -1.090 -3.270 -1.090"]}, "lattice_strain": {"method": "r²SCAN in VASP 6.6.1 (our patched build): the doped cell's stress, less the undoped cell's and corrected for the plane waves' cutoff and the forces left on its atoms, over the host's stiffness. This is the strain that would free the cell, to first order, averaged over the dopant's orientations. It includes the free carriers' own effect. The bands below are at the undoped lattice, and the gap's further change is the undoped host's under this strain, in r²SCAN.", "known_error": "Against measured lattices, for 17 dopants in Si, Ge, diamond, GaAs, GaSb and two oxides, the median error in the strain over the dopants' density was 0.25 Å³, or 9%, with every sign right, which passed our check. In those oxides, Nb's in SrTiO₃ was 1% too large, and Sn's in In₂O₃ 37% too small. It has no layered host.", "mean_linear_strain_percent": 0.367, "linear_strain_over_the_dopants'_density_ang3": 2.43, "gap's_further_change_eV": 0.007}, "bands": {"method": "Each method is a self-consistent run in VASP 6.6.1 (our patched build) on the structure above, with a Gaussian smearing of 0.08 eV and no spin–orbit coupling. Our own script unfolds its orbitals by projecting them on the host's Bloch states. A doped cell's band edge is where most of the weight of the host's edge state has gone, so the dopant's own states may lie in the gap beyond it. Where the dopant splits degenerate states, an edge or valley is the mean of those that fold onto one k-point of the cell. Changes are from the same cell with no dopant, and an edge's own shift is against the mean potential at the cores of the host's atoms beyond the dopant's neighbours. A share on an atom is that of the weight within all the atoms' spheres. Carriers count as free where over half of their orbital (or 35%, if that gives a whole number of them) lies on the host's few states nearest the edge, or nearly all on its nearest dozen, and the edge itself holds some. Two filled orbitals that share one such state evenly count as one. The plane waves reach 430 eV, with the PAW files C_GW, Mg_GW and Si_GW. Levels are from the doped cell's valence edge, and their ranges are over the k-points that were run. The dopant's own are the states with over a quarter of their weight on it, within the energies that were looked at. For these levels, an edge that isn't well defined is taken as the undoped cell's, aligned by the potential at the cores, or, in a cell with no free carriers or partly filled band, as its lowest empty level, if that is higher.", "known_error": "Which of a dopant's carriers are bound, and its own levels, weren't checked against measurements, and one dopant in a cell can't be a mixture of charge states. Mo on 6.25% of In₂O₃'s In sites has no free electrons here in HSE06, though measured Mo-doped films have 2 to 5×10²⁰ cm⁻³. In our tests on F in ZnO and Al in Si, a cutoff of 620 eV with finer grids moved the meta-GGAs' change of gap, Fermi level and mass by at most 1%. For Al in 54 atoms of Si, a finer k-mesh moved HSE06's by 3%, 1% and under 1%. The array's shape matters. For 147 dopants in two shapes of cell, scaled to one concentration, r²SCAN's change of gap differed by a median of 0.012 eV (28% of it), and for one in ten by over 0.04 eV, or more than its own size.", "HSE06, a screened hybrid": {"k_mesh": "2×2×2, shifted off Γ", "spin": "It was started with a moment, and the array's moments are all parallel. An edge's level is the two spins' mean.", "outcome": "It gives no free carriers.", "moment_bohr_magnetons": {"cell": 2.0, "in_the_dopant's_sphere": 0.05, "in_its_neighbours'": 0.73}, "undoped_gap_eV": 2.223, "conduction_edge": {"shift_eV": 0.099, "weight_kept_percent": 98, "on_the_dopant_percent": 0.9, "minority_spin_over_majority_eV": 0.005}, "valence_edge": {"note": "It isn't well defined, since the dopant spreads its weight over levels that lie well apart.", "split_in_the_minority_spin_between": [{"shift_eV": -0.209, "weight_percent": 70}, {"shift_eV": 0.976, "weight_percent": 28}]}, "gap_between_the_cell's_filled_and_empty_bands_at_the_k_points_run_eV": -0.15, "valence_band_at_the_level_that_one_hole_for_each_dopant_would_reach": {"slope_over_the_undoped_band's": 0.89, "at_each_pair_of_k_points": [0.91, 0.91, 0.89, 0.86], "with_only_the_seven_nearest_put_down_to_the_array": 0.81, "with_the_array's_own_slowing": 0.74, "weight_kept_percent": 68, "on_the_dopant_percent": 1.1, "mostly_in_its_shell": "p", "on_the_replaced_atom_when_undoped_percent": 0.9}, "impurity_bands_in_the_gap": [{"spin": "minority", "range_at_its_few_k_points_eV": [0.27, 0.98], "on_the_dopant_percent": 7, "on_its_neighbours_percent": 51, "can_hold_electrons": 1}, {"spin": "minority", "range_at_its_few_k_points_eV": [0.83, 0.98], "on_the_dopant_percent": 6, "on_its_neighbours_percent": 45, "can_hold_electrons": 2}], "energies_looked_at_eV": [-1.1, 5.8], "notes": ["The cell's own gap is negative, as its filled and empty bands overlap.", "Its k-mesh is too coarse to give a wide band's mean level or filling, and may part one such band into several entries."]}, "r²SCAN, a meta-GGA": {"k_mesh": "6×6×6, shifted off Γ", "spin": "It was started with a moment, and the array's moments are all parallel. An edge's level is the two spins' mean.", "outcome": "The dopant mixes so strongly with the host's valence band that its holes are neither clearly free nor clearly bound, so they are given no number, Fermi level or mass.", "moment_bohr_magnetons": {"cell": 2.0, "in_the_dopant's_sphere": 0.05, "in_its_neighbours'": 0.69}, "undoped_gap_eV": 1.72, "conduction_edge": {"shift_eV": 0.104, "weight_kept_percent": 98, "on_the_dopant_percent": 0.8, "minority_spin_over_majority_eV": 0.013}, "valence_edge": {"note": "It isn't well defined, since the dopant spreads its weight over levels that lie well apart.", "split_in_the_minority_spin_between": [{"shift_eV": -0.225, "weight_percent": 62}, {"shift_eV": 0.598, "weight_percent": 36}]}, "gap_between_the_cell's_filled_and_empty_bands_at_the_k_points_run_eV": -0.147, "impurity_bands_in_the_gap": [{"spin": "minority", "mean_eV": 0.13, "range_eV": [-0.08, 0.6], "filled_percent": 93, "on_the_dopant_percent": 6, "on_its_neighbours_percent": 48, "can_hold_electrons": 1}, {"spin": "minority", "mean_eV": 0.52, "range_eV": [0.45, 0.6], "filled_percent": 4, "on_the_dopant_percent": 5, "on_its_neighbours_percent": 43, "can_hold_electrons": 2}], "energies_looked_at_eV": [-1.0, 5.3], "notes": ["The cell's own gap is negative, as its filled and empty bands overlap."]}, "TASK, a meta-GGA made for band gaps": {"k_mesh": "6×6×6, shifted off Γ", "spin": "It was started with a moment, and the array's moments are all parallel. An edge's level is the two spins' mean.", "outcome": "The dopant mixes so strongly with the host's valence band that its holes are neither clearly free nor clearly bound, so they are given no number, Fermi level or mass.", "moment_bohr_magnetons": {"cell": 2.0, "in_the_dopant's_sphere": 0.05, "in_its_neighbours'": 0.72}, "undoped_gap_eV": 1.99, "conduction_edge": {"shift_eV": 0.115, "weight_kept_percent": 98, "on_the_dopant_percent": 0.7, "minority_spin_over_majority_eV": 0.003}, "valence_edge": {"note": "It isn't well defined, since the dopant spreads its weight over levels that lie well apart.", "split_in_the_minority_spin_between": [{"shift_eV": -0.236, "weight_percent": 58}, {"shift_eV": 0.578, "weight_percent": 40}]}, "gap_between_the_cell's_filled_and_empty_bands_at_the_k_points_run_eV": -0.156, "impurity_bands_in_the_gap": [{"spin": "minority", "mean_eV": 0.08, "range_eV": [-0.11, 0.58], "filled_percent": 93, "on_the_dopant_percent": 5, "on_its_neighbours_percent": 47, "can_hold_electrons": 1}, {"spin": "minority", "mean_eV": 0.5, "range_eV": [0.42, 0.58], "filled_percent": 3, "on_the_dopant_percent": 4, "on_its_neighbours_percent": 42, "can_hold_electrons": 2}], "energies_looked_at_eV": [-1.1, 5.6], "notes": ["The cell's own gap is negative, as its filled and empty bands overlap."]}, "LAK, a meta-GGA made for gaps and bonding": {"k_mesh": "6×6×6, shifted off Γ", "spin": "It was started with a moment, and the array's moments are all parallel. An edge's level is the two spins' mean.", "outcome": "The dopant mixes so strongly with the host's valence band that its holes are neither clearly free nor clearly bound, so they are given no number, Fermi level or mass.", "moment_bohr_magnetons": {"cell": 2.0, "in_the_dopant's_sphere": 0.06, "in_its_neighbours'": 0.7}, "undoped_gap_eV": 2.134, "conduction_edge": {"shift_eV": 0.099, "weight_kept_percent": 98, "on_the_dopant_percent": 0.8, "minority_spin_over_majority_eV": -0.004}, "valence_edge": {"note": "It isn't well defined, since the dopant spreads its weight over levels that lie well apart.", "split_in_the_minority_spin_between": [{"shift_eV": -0.221, "weight_percent": 62}, {"shift_eV": 0.624, "weight_percent": 36}]}, "gap_between_the_cell's_filled_and_empty_bands_at_the_k_points_run_eV": -0.138, "impurity_bands_in_the_gap": [{"spin": "minority", "mean_eV": 0.16, "range_eV": [-0.03, 0.62], "filled_percent": 93, "on_the_dopant_percent": 6, "on_its_neighbours_percent": 49, "can_hold_electrons": 1}, {"spin": "minority", "mean_eV": 0.55, "range_eV": [0.49, 0.62], "filled_percent": 3, "on_the_dopant_percent": 5, "on_its_neighbours_percent": 44, "can_hold_electrons": 2}], "energies_looked_at_eV": [-1.0, 5.7], "notes": ["The cell's own gap is negative, as its filled and empty bands overlap."]}}, "run_times": ["PBEsol relaxation of a doped cell in VASP, 6 runs (64 atoms): 161 to 268 s each on 8 vCPUs (AMD EPYC).", "r²SCAN relaxation of a doped cell in VASP (64 atoms): 323 s on 16 vCPUs (AMD EPYC).", "r²SCAN relaxation of a doped cell in VASP (64 atoms): 1,446 s on 32 vCPUs (AMD EPYC).", "r²SCAN stress of the doped cell in VASP (64 atoms): 633 s on 16 vCPUs (Intel Xeon).", "r²SCAN stress of the undoped cell in VASP (64 atoms): 583 s on 8 vCPUs (AMD EPYC).", "r²SCAN bands of the doped cell in VASP (64 atoms): 430 s on 32 vCPUs (Intel Xeon).", "r²SCAN bands of the undoped cell in VASP (64 atoms): 522 s on 16 vCPUs (AMD EPYC).", "TASK bands of the doped cell in VASP (64 atoms): 416 s on 32 vCPUs (AMD EPYC).", "TASK bands of the undoped cell in VASP (64 atoms): 236 s on 32 vCPUs (AMD EPYC).", "LAK bands of the doped cell in VASP (64 atoms): 382 s on 32 vCPUs (Intel Xeon).", "LAK bands of the undoped cell in VASP (64 atoms): 555 s on 16 vCPUs (AMD EPYC).", "HSE06 bands of the doped cell in VASP (64 atoms): 2,023 s on 32 vCPUs (AMD EPYC).", "HSE06 bands of the undoped cell in VASP (64 atoms): 884 s on 32 vCPUs (AMD EPYC)."]}